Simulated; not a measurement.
{"formula": "Sc3Mg2Pd3", "space_group": "Immm", "property": "optical response and colour of a metal", "method": {"name": "r²SCAN", "program": "dft", "known_error": "In our tests on 21 metals, its reflectance near 633 nm missed the measured one by 4 percentage points in the median, but by 19 to 28 in copper, TiN and AuAl₂, and in an earlier test by 38 in VN."}, "notes": ["The spectrum is that of independent particles, without local fields or spin–orbit coupling. The free electrons' damping isn't calculated, but taken as 0.1 eV. The transitions between bands are smeared by 0.1 eV, and their lifetimes, which would smooth peaks and dips, are left out.", "A reflectance is a flat surface's at normal incidence, and the colour is that of its mirror reflection in daylight. They and ε are means over polarisations. The film is free-standing and has that mean ε, and the sunlight is AM1.5G. The sphere is far smaller than the wavelength, and a value for a range is a mean over photon energy. The dip is the lowest clear local minimum from 390 to 750 nm, and its place is only rough.", "The lowest plasmon is taken as the first energy at which ε₁ rises through zero with an ε₂ under 2, or under 5 if that zero is sharp. The strongest peak of energy loss can lie far higher. Over 8 eV ε₁ often grazes zero, so the plasmon can be many eV wide, and another zero could have counted. Its energy hasn't been tested against measurement."], "values": {"unscreened_plasma_energy_of_free_electrons_eV": 4.87, "least_unscreened_plasma_energy_over_polarisations_eV": 4.37, "polarisation_of_plasmon_and_onset": "along a", "lowest_plasmon_eV": 11.03, "interband_onset_eV": null, "reflectance_percent": {"450 nm": 32, "550 nm": 53, "633 nm": 65, "650 nm": 67}, "permittivity_at_633_nm": {"ε1": -7.4, "ε2": 7.7}, "dip_in_reflectance": {"wavelength_nm": 410, "reflectance_percent": 27}, "interband_ε2": {"0.5 eV": 84, "0.75 eV": 51, "1 eV": 28, "1.25 eV": 17, "1.5 eV": 11, "2 eV": 7.2, "3 eV": 5.5, "5 eV": 9.9}, "plasmonic_quality_−ε1/ε2_at_633_nm": 0.96, "colour_CIELAB": {"L*": 78, "a*": 1, "b*": 23, "C*": 23}, "sunlight_absorbed_by_an_opaque_piece_percent": 35, "daylight_through_a_10_nm_film_percent": 49, "width_of_hyperbolic_range_eV": 0.0, "absorption_of_a_small_sphere_in_water_um2_per_um3": {"400 to 700 nm": 33, "700 to 1350 nm": 4.9}, "mean_interband_ε2_from_800_to_2500_nm": 34}, "structure": {"cell": {"a": 3.251, "b": 4.731, "c": 19.712}, "sites": [["Sc", "2a", 0, 0, 0], ["Sc", "4j", 0.5, 0, 0.3824], ["Mg", "4i", 0, 0, 0.228], ["Pd", "2c", 0.5, 0.5, 0], ["Pd", "4j", 0.5, 0, 0.1139]], "relaxed_in": "r²SCAN", "starting_structure": "a calculated one from the Alexandria database"}, "ground_state": {"method": "r²SCAN", "program": "dft", "energy_above_hull_meV_per_atom": 36, "magnetic_order": "none"}, "notes_on_the_results": {"notes": ["The free electrons' plasma energy is 4.87 eV (5.2 along a, 5.0 along b and 4.4 along c). The plasmon is given for light polarised along a, where the crystal conducts best. That polarisation's ε₁ first rises through zero at 2.76 eV, but with an ε₂ of 5.8 that is too damped to count as a plasmon. The lowest zero that is sharp, or has little loss, is the plasmon at 11.03 eV.", "Up to 8 eV, the mean ε₂ of the transitions between bands has a local peak of 13 at 4.4 eV. For light polarised along a, the ε₂ of the transitions between bands is already over 1 at 0.3 eV, the lowest energy that is looked at, so no onset is given. A clear window, in which it stays under 1 just above the plasmon, is looked for only where the plasmon lies under 5 eV.", "At 633 nm, depending on the polarisation, it reflects 66% along a, 68% along b and 60% along c, a contrast of 8 points.", "Between 0.5 and 5 eV, a small sphere of it in water absorbs with its most prominent peak at 2.48 eV, where its cross-section for each volume is 44 μm² per μm³ and ε is −1.3 + 4.7i for the polarisation that absorbs most. By 5 eV that cross-section has risen further, to 54. The sphere's plasmon needs ε₁ near −3.5 and a small ε₂.", "From 4.33 eV to 4.56 eV, ε₁ is negative for one polarisation and positive for another, and that is the widest of several such stretches. But to count as hyperbolic it has to be larger in size than ε₂ in both, and no such range is 0.05 eV wide. Within that stretch it comes nearest at 4.43 eV, where ε is 1.7 + 13i along a, 0.81 + 12i along b and −1.9 + 13i along c.", "The remaining notes are on the crystal's structure and ground state.", "Another structure of this formula, one from Alexandria in space group P6_3/mcm, lies 34 meV per atom below the crystal."]}, "run_times": {"this_property": ["r²SCAN single point with independent-particle optics (8 atoms, 405 k-points, 130 bands, k·p interpolation between the k-points): 3.1 min on 4 vCPUs (Intel Xeon)."]}}